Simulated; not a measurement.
{"formula": "Y4Ga2N", "space_group": "I4/mmm", "property": "Bader charges", "method": {"name": "r²SCAN, with Bader's analysis of the density", "program": "our DFT code", "known_error": "In our tests on over 100 crystals, our DFT code's and VASP's mean charges of an element differed by 0.01 e in the median, and by about 0.3 e at most, in perchlorates, where our DFT code's match a calculation with all the electrons."}, "notes": ["Sites are numbered by element in the order of the structure's list, and are given only where an element's atoms differ by 0.05 e or more.", "A Bader charge is not an oxidation state: in a salt it's usually smaller, and in an alloy it also counts how the atoms share the space.", "Our own script averages the atoms' charges, and gives any maximum of the density on a bond between two like atoms of a non-metal or metalloid to those atoms.", "Electrons between the atoms, as in an electride, count as an atom's unless the density has a maximum there."], "structure": {"cell": {"a": 4.64, "c": 15.15}, "sites": [["Y", "4c", 0, 0.5, 0], ["Y", "4e", 0, 0, 0.1705], ["Ga", "4e", 0, 0, 0.3662], ["N", "2a", 0, 0, 0]], "relaxed_in": "r²SCAN", "starting_structure": "a calculated one from the Alexandria database"}, "values": {"mean_charges_e": {"Y": 1.6, "Ga": -2.2, "N": -2.01}, "charges_of_unlike_sites_e": {"Y1": 1.58, "Y2": 1.63}, "mean_basin_volumes_Å3": {"Y": 17.4, "Ga": 39.2, "N": 15.3}}, "ground_state": {"method": "r²SCAN", "program": "our DFT code", "energy_above_hull_meV_per_atom": 83, "magnetic_order": "none"}, "run_times": {"this_property": ["Our DFT code, r²SCAN single point with Bader charges (7 atoms, 576 k-points): 15 s on 4 vCPUs (AMD EPYC)."]}}